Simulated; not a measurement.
{"formula": "Ti6BAs2", "space_group": "P-62m", "property": "orbital make-up of the electronic states", "method": {"name": "r²SCAN, with Löwdin's projections of the states", "program": "our DFT code", "known_error": "In our tests on 61 crystals, our DFT code and VASP agreed within 0.05 eV on a centre and 1 point on a share nine times in ten, but another choice of orbitals often changes a share by 10 to 60% of itself, and typically moves a centre by 0.1 eV, or by 0.3 for an early metal's d and 0.7 for a metal's p."}, "notes": ["Our DFT code projects the states on free atoms' orbitals, made orthogonal by Löwdin's method, and our own script averages over energy, so counts and shares are approximate.", "A shell's centre is the mean energy of the middle 80% of its filled states, over all its element's atoms, and its marks are the means around their 10% and 90% points. Its count includes its share of the bonds, so a formally empty shell has one too.", "Energies are from the Fermi level, and states are counted down to −17 eV. A shell may have gaps between its marks, so its centre is a mean and needn't be a level. Weight in a distant band can pull a mark far out, and the centre too.", "Densities of states are of both spins, and are converged to about 5%, except beside narrow peaks and in dips. Those at the Fermi level are averaged over about 0.1 eV, so beside a steep edge they take in its tail.", "The rest of the states lies in shells that aren't named, such as most elements' outer s, or in no orbital, as between the atoms. Most metals' empty p shells aren't projected on, so their neighbours' counts and shares take in part of that weight."], "structure": {"cell": {"a": 6.692, "c": 3.43}, "sites": [["Ti", "3f", 0.397, 0, 0], ["Ti", "3g", 0.7653, 0, 0.5], ["B", "1a", 0, 0, 0], ["As", "2d", "1/3", "2/3", 0.5]], "relaxed_in": "r²SCAN", "starting_structure": "a calculated one from the Open Quantum Materials Database"}, "values": {"filled_shells": {"Ti 3d": {"electrons_per_atom": 3.0, "centre_eV": -1.67, "lower_mark_eV": -4.9, "upper_mark_eV": -0.4}, "B 2p": {"electrons_per_atom": 2.8, "centre_eV": -2.56, "lower_mark_eV": -3.9, "upper_mark_eV": -1.5}, "As 4s": {"electrons_per_atom": 1.5, "centre_eV": -12.09, "lower_mark_eV": -12.8, "upper_mark_eV": -10.0}, "As 4p": {"electrons_per_atom": 3.9, "centre_eV": -4.21, "lower_mark_eV": -5.7, "upper_mark_eV": -2.2}}, "states_at_the_fermi_level_per_eV_per_atom": 0.35, "mean_states_per_eV_per_atom_in_ranges_from_the_fermi_level": {"−1.5 to 0 eV": 0.96, "−0.3 to 0 eV": 0.46, "0 to 0.3 eV": 0.3, "0 to 1.5 eV": 0.74}, "shares_at_the_fermi_level_percent": {"Ti 3d": 92, "As 4p": 3, "B 2p": 1, "the rest": 4}, "states_at_the_fermi_level_per_eV_per_atom_of_its_element": {"Ti 3d": 0.49, "B 2p": 0.038, "As 4s": 0.001, "As 4p": 0.051}}, "ground_state": {"method": "r²SCAN", "program": "our DFT code", "energy_above_hull_meV_per_atom": 0, "magnetic_order": "none"}, "notes_on_the_results": {"notes": ["Within 1.5 eV of the Fermi level the density of states, per eV and atom and averaged over about 0.1 eV, is highest (1.84) at −0.95 eV. It stays above half of that from −1.33 to −0.58 eV. Within 1.5 eV of the Fermi level it is lowest (0.18) at the lower end of that range."]}, "run_times": {"this_property": ["Our DFT code, r²SCAN single point with density of states (9 atoms, 360 k-points, 2,736-point k-mesh for the density of states): 28 s on 16 vCPUs (AMD EPYC)."]}}